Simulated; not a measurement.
{"material": "amorphous SiO₂/largely crystalline HfO₂ with an oxide layer of 75% B and 25% Tm", "family": "dipole layers between amorphous silica and largely crystalline hafnia", "design": {"dopant": "Tm", "codopant": "B", "share": 75}, "added_cations_1e14_per_cm2": {"B": 5.44, "Tm": 1.81}, "method": "Learned potentials made this structure. NEP89 quenched the two films, and PET-MAD relaxed them, and then, with every mass set to 25 u, melted the middle of the stack at 5000 K, held it at 3200 K for 4.5 ps, cooled it to 1400 K in 9 ps and then to 100 K, and relaxed it. r²SCAN in our DFT code at 500 eV (PAW, Γ point, dipole correction) then relaxed it for up to 12 steps, towards 0.12 eV/Å. Atoms tagged 0 stayed where the potentials put them, and those tagged 2 moved as one body. The undoped stacks' and crystalline oxides' values were calculated beforehand in our DFT code, with the same PAW files. A threshold shift is the vacuum step of a blank, which is the same stack with a layer of HfO₂, less this stack's. The learned potential is poor for open 4f shells, so it melted Lu in place of Tm, and only the DFT relaxation tells the two apart. There Tm is trivalent, with its 4f electrons held in the core, so their levels are left out of the gap.", "check_against_measurements": "This method missed its check: for six elements, differences between mean shifts were 0.32 V off, where 0.25 was allowed and predicting no change gives 0.44. That supports a large change's direction, and not its size. The other quantities are unchecked. No measured shift was compared for B. No measured shift was compared for Tm.", "limits": "There is no silicon channel, gate metal or fixed charge, and the layer was put at the interface by hand. The potentials have no explicit long-range electrostatics. PET-MAD's energies favour large dipoles more than r²SCAN's do, so it probably exaggerates differences between layers. The slab's free faces can set its gap. The melt's height is fixed by an assumed volume for each oxide, which the added thickness mostly repeats.", "note": "This is one small glass. Its step scatters from glass to glass by 0.6 to 1.2 V, depending on the layer, so only the mean of many is a prediction. A state's shares are as our DFT code divides it among the atoms, and another division would give other shares.", "caution": "Some of these results are doubtful; see the notes after them.", "zero_of_the_shifts": "The blank only adds HfO₂ to HfO₂, which should shift nothing, yet its vacuum step lies 0.26 ± 0.05 V from that of the stack with no layer, for an unknown cause. So the zero of these shifts is unsure by about that much, and those from the blank were mostly more negative than the measured ones. This layer's mean shift is negative from the blank and positive from the stack with no layer, so the calculation doesn't show which way it moves a threshold.", "threshold_shift_of_all_cells_V": {"mean": -0.228, "standard_error": 0.086, "cells": 127, "mean_from_the_stack_with_no_layer": 0.036}, "r2SCAN": {"vacuum_step_hafnia_less_silica_eV": -1.479, "slab_gap_eV": 4.164, "highest_filled_state_shares": {"O": 0.94, "Si": 0.0, "Hf": 0.06, "B": 0.0, "Tm": 0.0}, "lowest_empty_state_shares": {"O": 0.39, "Si": 0.0, "Hf": 0.61, "B": 0.0, "Tm": 0.0}, "threshold_shift_V": -0.907, "largest_force_left_eV_per_angstrom": 0.118, "dopants": {"B": {"effective_coordination_number": 2.9, "oxygen_bond_angstrom": 1.364, "share_of_its_oxygens_on_Si": 0.33, "share_of_its_oxygens_on_Hf": 0.47}, "Tm": {"effective_coordination_number": 4.65, "oxygen_bond_angstrom": 2.168, "share_of_its_oxygens_on_Si": 0.56, "share_of_its_oxygens_on_Hf": 0.22}}, "Si_O_Si_bridges": 41, "oxygens_on_one_Si": 14, "O_O_bonds": 0}, "structure_from_the_learned_potentials": {"cell_angstrom": [10.5, 10.5, 29.0], "elements": "O Si Si Si O O O Si O O O Si Si O Si O Si Si Si O Si O O Si O O O Si Si O O O O O Si O O Si O O Si O O O O Si O O Si O O O O Si O Si O O O Si Si O O Si O O O O O O O O Hf O O Hf O O O O Hf O O Hf Hf O Hf O O O Hf O Hf O O O O O Hf O Hf O O O Hf O O Hf O O Hf Hf O O Hf O O O O Hf Hf O O O O Hf O Hf O O Hf O O O Hf O O O Hf O Hf O O Hf O O O B B B O O O O O O Tm Tm B B O O B O", "tags": "11100011111001000110111001011001110001011000001100101011000001110010000121212211121221122211111221212111221211112122221122111122221211222222112111111111111111111111", "positions_angstrom": [[6.114, 0.444, 13.465], [3.682, 4.282, 11.644], [6.402, 7.374, 9.33], [1.159, 3.825, 6.146], [6.919, 7.622, 6.162], [6.469, 1.469, 6.383], [10.164, 4.36, 10.169], [9.341, 3.415, 11.175], [1.439, 3.063, 13.916], [7.392, 0.164, 11.193], [5.434, 8.473, 9.899], [8.874, 3.632, 6.472], [10.361, 4.846, 8.647], [5.076, 8.685, 16.096], [3.841, 4.795, 5.95], [1.033, 4.197, 7.733], [7.846, 0.888, 7.061], [8.283, 0.913, 10.129], [4.139, 9.326, 10.262], [4.77, 3.497, 5.551], [8.379, 4.898, 13.509], [9.839, 0.518, 10.456], [1.632, 7.224, 12.856], [8.081, 8.376, 7.046], [1.217, 0.791, 8.383], [9.446, 5.591, 19.756], [1.856, 8.238, 7.564], [3.832, 8.198, 15.205], [0.621, 10.41, 9.616], [8.982, 2.022, 6.765], [10.392, 9.069, 9.016], [4.434, 3.324, 12.666], [7.983, 4.082, 14.86], [8.252, 3.947, 12.217], [2.26, 1.358, 7.28], [3.602, 4.779, 7.549], [3.718, 9.927, 8.773], [8.513, 3.79, 16.362], [2.317, 4.683, 5.358], [8.39, 2.503, 10.275], [6.179, 10.114, 12.126], [7.567, 8.204, 8.605], [1.594, 2.268, 6.131], [10.159, 4.002, 5.52], [4.715, 6.122, 5.628], [6.066, 3.047, 6.434], [3.832, 5.882, 11.96], [4.749, 10.389, 11.326], [0.318, 7.854, 8.039], [0.245, 6.421, 8.813], [1.653, 10.398, 10.86], [8.157, 9.908, 6.504], [10.162, 9.394, 16.353], [4.162, 3.597, 8.492], [0.077, 2.69, 12.09], [7.449, 7.261, 12.047], [7.372, 3.883, 5.91], [3.384, 2.216, 8.092], [7.768, 0.681, 8.646], [3.17, 9.232, 7.397], [5.41, 7.195, 6.638], [4.037, 3.984, 10.059], [7.013, 6.581, 10.608], [3.174, 7.317, 12.36], [5.585, 6.609, 8.153], [2.811, 0.039, 6.504], [3.183, 8.263, 11.037], [9.612, 7.793, 6.918], [8.996, 4.578, 7.794], [4.389, 8.449, 6.706], [5.712, 3.369, 8.006], [7.348, 6.135, 13.238], [4.165, 0.102, 23.214], [4.704, 0.378, 18.44], [5.637, 0.103, 21.829], [3.049, 10.484, 19.454], [2.872, 8.86, 23.586], [8.157, 7.102, 21.634], [0.976, 0.512, 15.275], [6.881, 8.887, 19.904], [0.723, 1.792, 17.34], [8.16, 3.602, 21.636], [9.351, 7.128, 15.274], [4.165, 3.603, 23.216], [6.749, 5.356, 22.12], [4.128, 8.562, 19.078], [2.946, 3.689, 19.506], [5.632, 7.104, 21.826], [0.066, 1.852, 23.637], [0.065, 8.854, 23.639], [8.076, 7.07, 19.509], [6.758, 5.513, 19.964], [0.274, 5.469, 18.469], [9.018, 7.7, 12.022], [1.707, 5.35, 20.016], [2.912, 0.104, 21.628], [5.313, 8.852, 23.642], [1.699, 8.936, 19.976], [9.417, 3.602, 23.217], [6.622, 7.061, 17.94], [1.498, 5.357, 22.115], [2.273, 1.826, 19.895], [1.169, 3.589, 18.295], [4.728, 5.142, 16.461], [1.502, 1.855, 22.113], [0.381, 7.106, 21.824], [9.478, 5.144, 16.7], [6.752, 1.853, 22.122], [7.018, 1.651, 19.847], [9.392, 8.773, 19.616], [5.777, 8.978, 17.944], [2.859, 7.139, 19.556], [5.637, 3.604, 21.83], [9.94, 5.336, 13.462], [1.501, 8.855, 22.112], [0.386, 0.105, 21.823], [0.063, 5.354, 23.639], [5.31, 5.354, 23.642], [2.826, 4.649, 15.03], [6.012, 1.814, 17.853], [9.415, 7.104, 23.216], [8.163, 0.097, 21.636], [9.54, 2.567, 16.543], [1.804, 0.038, 17.886], [9.426, 7.197, 17.68], [8.222, 0.092, 19.516], [2.91, 3.605, 21.632], [9.42, 0.101, 23.216], [8.123, 5.356, 23.59], [8.126, 1.855, 23.591], [0.285, 9.048, 18.248], [2.87, 5.359, 23.586], [7.168, 10.468, 17.743], [2.654, 9.341, 15.458], [6.75, 8.854, 22.12], [2.905, 7.113, 21.63], [0.384, 3.606, 21.824], [2.873, 1.856, 23.585], [4.162, 7.105, 23.215], [5.313, 1.853, 23.642], [5.782, 5.128, 18.205], [9.959, 0.624, 18.595], [8.123, 8.853, 23.592], [10.276, 7.306, 13.459], [4.76, 3.234, 18.707], [4.019, 8.002, 13.598], [7.259, 3.728, 17.418], [3.636, 5.503, 15.782], [2.281, 0.006, 14.895], [2.174, 3.457, 15.068], [2.829, 0.608, 13.816], [2.033, 4.026, 11.761], [10.433, 9.478, 13.897], [2.17, 2.61, 16.106], [1.401, 7.167, 18.143], [4.018, 5.584, 19.116], [0.89, 0.599, 12.631], [4.759, 1.796, 14.081], [1.212, 3.431, 12.622], [0.097, 9.883, 15.213], [5.429, 1.922, 16.031], [6.524, 8.537, 12.388], [9.337, 6.58, 16.457], [3.196, 6.815, 15.766]]}, "structure_after_r2SCAN": {"cell_angstrom": [10.5, 10.5, 29.0], "elements": "O Si Si Si O O O Si O O O Si Si O Si O Si Si Si O Si O O Si O O O Si Si O O O O O Si O O Si O O Si O O O O Si O O Si O O O O Si O Si O O O Si Si O O Si O O O O O O O O Hf O O Hf O O O O Hf O O Hf Hf O Hf O O O Hf O Hf O O O O O Hf O Hf O O O Hf O O Hf O O Hf Hf O O Hf O O O O Hf Hf O O O O Hf O Hf O O Hf O O O Hf O O O Hf O Hf O O Hf O O O B B B O O O O O O Tm Tm B B O O B O", "tags": "11100011111001000110111001011001110001011000001100101011000001110010000121212211121221122211111221212111221211112122221122111122221211222222112111111111111111111111", "positions_angstrom": [[6.121, 0.551, 13.427], [3.592, 4.361, 11.589], [6.37, 7.408, 9.314], [1.159, 3.825, 6.146], [6.919, 7.622, 6.162], [6.469, 1.469, 6.383], [10.121, 4.378, 10.159], [9.243, 3.488, 11.16], [1.29, 3.356, 13.917], [7.403, 0.135, 11.184], [5.474, 8.577, 9.86], [8.874, 3.632, 6.472], [10.361, 4.846, 8.647], [4.761, 9.1, 15.928], [3.841, 4.795, 5.95], [1.033, 4.197, 7.733], [7.846, 0.888, 7.061], [8.269, 0.918, 10.127], [4.149, 9.369, 10.247], [4.77, 3.497, 5.551], [8.245, 5.014, 13.45], [9.847, 0.558, 10.431], [1.474, 7.351, 12.699], [8.081, 8.376, 7.046], [1.217, 0.791, 8.383], [9.126, 6.082, 19.577], [1.856, 8.238, 7.564], [3.547, 8.474, 15.083], [0.624, 10.402, 9.593], [8.982, 2.022, 6.765], [10.392, 9.069, 9.016], [4.392, 3.475, 12.623], [7.813, 4.179, 14.768], [8.14, 4.083, 12.14], [2.26, 1.358, 7.28], [3.602, 4.779, 7.549], [3.718, 9.927, 8.773], [8.272, 4.129, 16.313], [2.317, 4.683, 5.358], [8.33, 2.503, 10.308], [6.154, 10.172, 12.12], [7.567, 8.204, 8.605], [1.594, 2.268, 6.131], [10.159, 4.002, 5.52], [4.715, 6.122, 5.628], [6.066, 3.047, 6.434], [3.667, 5.951, 11.932], [4.728, 10.451, 11.312], [0.318, 7.854, 8.039], [0.245, 6.421, 8.813], [1.648, 10.38, 10.824], [8.157, 9.908, 6.504], [9.833, 9.843, 16.123], [4.162, 3.597, 8.492], [-0.045, 2.802, 12.111], [7.292, 7.312, 12.006], [7.372, 3.883, 5.91], [3.384, 2.216, 8.092], [7.768, 0.681, 8.646], [3.17, 9.232, 7.397], [5.41, 7.195, 6.638], [4.001, 4.028, 10.035], [6.855, 6.575, 10.607], [3.032, 7.402, 12.279], [5.585, 6.609, 8.153], [2.811, 0.039, 6.504], [3.175, 8.28, 10.929], [9.612, 7.793, 6.918], [8.996, 4.578, 7.794], [4.389, 8.449, 6.706], [5.712, 3.369, 8.006], [7.191, 6.225, 13.214], [3.802, 0.604, 22.993], [4.386, 0.847, 18.266], [5.275, 0.605, 21.608], [2.721, 10.931, 19.228], [2.51, 9.362, 23.365], [7.795, 7.604, 21.413], [0.721, 0.74, 14.816], [6.532, 9.37, 19.702], [0.548, 2.293, 17.495], [7.798, 4.104, 21.415], [9.103, 7.474, 15.066], [3.802, 4.105, 22.995], [6.386, 5.858, 21.899], [3.801, 9.048, 18.877], [2.649, 4.244, 19.287], [5.27, 7.606, 21.606], [-0.297, 2.354, 23.416], [-0.297, 9.356, 23.418], [7.749, 7.544, 19.301], [6.411, 5.998, 19.768], [-0.056, 5.995, 18.271], [8.854, 7.742, 11.866], [1.382, 5.884, 19.824], [2.549, 0.606, 21.407], [4.95, 9.354, 23.421], [1.359, 9.411, 19.773], [9.054, 4.104, 22.996], [6.312, 7.534, 17.744], [1.136, 5.859, 21.894], [1.822, 2.319, 19.475], [0.979, 4.241, 18.038], [4.598, 5.543, 16.197], [1.14, 2.357, 21.892], [0.018, 7.608, 21.603], [9.107, 5.568, 16.572], [6.39, 2.355, 21.901], [6.705, 2.126, 19.661], [9.042, 9.225, 19.403], [5.466, 9.458, 17.754], [2.517, 7.635, 19.332], [5.274, 4.106, 21.608], [9.79, 5.489, 13.457], [1.139, 9.357, 21.891], [0.023, 0.607, 21.602], [-0.299, 5.856, 23.418], [4.948, 5.856, 23.421], [2.503, 4.93, 15.168], [5.704, 2.28, 17.717], [9.052, 7.606, 22.995], [7.8, 0.599, 21.415], [9.354, 3.004, 16.648], [1.516, 0.414, 17.647], [9.076, 7.653, 17.467], [7.901, 0.547, 19.327], [2.547, 4.107, 21.411], [9.057, 0.603, 22.994], [7.761, 5.858, 23.369], [7.763, 2.357, 23.37], [-0.062, 9.518, 18.012], [2.507, 5.861, 23.365], [6.863, 10.939, 17.564], [2.331, 9.576, 15.243], [6.388, 9.356, 21.898], [2.543, 7.615, 21.409], [0.022, 4.108, 21.603], [2.511, 2.358, 23.364], [3.799, 7.607, 22.994], [4.951, 2.355, 23.421], [5.493, 5.586, 17.996], [9.696, 1.024, 18.505], [7.761, 9.355, 23.371], [10.116, 7.464, 13.306], [4.446, 3.722, 18.534], [3.825, 8.139, 13.517], [6.971, 4.138, 17.306], [3.388, 5.834, 15.71], [2.038, 0.255, 14.652], [1.949, 3.695, 15.1], [2.706, 0.837, 13.632], [1.965, 3.996, 11.679], [10.142, 9.599, 13.673], [1.925, 2.781, 16.089], [1.062, 7.673, 17.928], [3.668, 6.078, 18.801], [0.692, 0.693, 12.463], [4.656, 1.884, 13.94], [1.117, 3.545, 12.602], [-0.19, 10.153, 14.934], [5.214, 2.296, 15.878], [6.392, 8.586, 12.394], [8.999, 6.99, 16.268], [2.908, 7.136, 15.739]]}, "notes_on_the_results": {"known_limit": "Where our DFT code holds a lanthanide's 4f shell in the core, it uses pslibrary's PAW files with an added f projector. That projector was set by agreement with VASP, so a repeat in VASP isn't wholly independent. "}, "run_times": ["melt and quench of 2 cells with the learned potential PET-MAD, 64 runs (164 atoms): 2,099 to 4,952 s each on 4 vCPUs (AMD EPYC, Intel Xeon).", "r²SCAN relaxation in our DFT code, 128 runs (164 atoms): 104 to 811 s each on 16 vCPUs (AMD EPYC, Intel Xeon).", "HSE06 single point in our DFT code, 4 runs (164 atoms): 453 to 1,046 s each on 16 vCPUs (AMD EPYC, Intel Xeon)."]}